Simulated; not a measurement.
{"formula": "NiPS3", "space_group": "C2/m", "property": "the paramagnet's gap, local moments and mass enhancement, from its d electrons' repulsion", "method": {"name": "DFT+DMFT, starting from the crystal as relaxed in r²SCAN+rVV10", "program": "w2dynamics 1.1.5; Quantum ESPRESSO 7.5; TRIQS 4.0.2", "settings": {"double_counting": "following", "bands": "pbesol", "kelvin": 600, "anion_u": true}, "run_in": "PBEsol+DMFT at 600 K", "by_quantity": ["band gap: PBEsol+DMFT at 600 K, paramagnetic"], "in_general": "Dynamical mean-field theory solves open d shells' density–density repulsion by quantum Monte Carlo, without magnetic order, spin–orbit coupling or correlations between atoms. It starts from DFT, with a fixed U lowering anions' p levels. U is from linear response (±0.5 eV), and J 70% of the atom's. Gaps are mostly within 1 eV of measurement (Fe₂O₃'s is nearly doubled), γ within about threefold. Some Mott insulators stay metallic. This calculation starts from PBEsol's bands. In our tests, whose pseudopotentials kept their model core charges, its gaps on r²SCAN's and PBEsol's bands differed by up to about 0.8 eV, either way. On r²SCAN's bands with those pseudopotentials, over a third of the high-spin oxides of Mn, Fe and Co didn't settle, and so got no values. On PBEsol's, the fluoride MnF₂'s gap is 2 to 4 eV too narrow. Quantum ESPRESSO gives the bands and U. TRIQS gives the orbitals and lattice sums, and w2dynamics the Monte Carlo, which TRIQS repeats. Our own scripts run the loop, fit the self-energy, and derive gaps, masses and γ.", "caveats": ["A broad band may give none, though it holds many states. The gap is found from a self-energy that is continued from imaginary frequencies, so gaps that differ by under about 0.4 eV may differ only by noise.", "Hund's coupling, the double counting and the use of a U on anions were chosen here to suit measured gaps, masses and heat capacities, perhaps including this crystal's."]}, "notes": ["DFT+DMFT of the paramagnet at 600 K, by w2dynamics and TRIQS on Quantum ESPRESSO's PBEsol bands without spin. The p levels are lowered by a fixed U, from linear response in other compounds: 3 eV on S. The d shells have U from linear response and J at 70% of the free atom's: 8.6 and 0.93 eV for Ni."], "structure": {"cell": {"a": 5.806, "b": 10.053, "c": 6.628, "beta": 106.88}, "sites": [["Ni", "4g", 0, 0.1666, 0], ["P", "4i", 0.4424, 0, 0.8295], ["S", "4i", 0.2384, 0, 0.241], ["S", "8j", 0.2516, 0.3287, 0.2403]], "relaxed_in": "r²SCAN+rVV10", "starting_structure": "a calculated one from the Materials Project"}, "values": {"paramagnet's_state_by_DMFT_(insulator_semimetal_bad_metal_damped_metal_or_Fermi_liquid)": "insulator", "paramagnet's_gap_by_DMFT_in_eV": 2.4, "magnetic_ions'_share_of_the_states_at_the_poorer_edge_of_the_gap_by_DMFT_taken_as_0_if_there_is_no_gap_or_a_wide_band_sets_it_in_%": 27, "mass_enhancement_by_DMFT": null, "electronic_heat_capacity_coefficient_γ_by_DMFT_per_formula_unit_in_mJ/(mol_K²)": null, "paramagnet's_largest_lasting_local_moment_along_one_axis_by_DMFT_in_μB": 1.8, "largest_instantaneous_local_moment_along_one_axis_by_DMFT_in_μB": 1.85}, "notes_on_the_results": {"notes": ["The paramagnet is an insulator, with a gap of 2.4 eV, where the bands have none. In their nearest 0.5 eV, the main bodies of states are 27% Ni d on the filled side and 65% Ni d on the empty one.", "Ni's d shell holds 8.14 electrons with its share of the bonds (8.72 in the bands), and that number fluctuates by ±0.46. Electrons in each orbital, lowest level first (x lies along a, and z at right angles to a and b): t₂g 1.98; t₂g 1.98; t₂g (dz²) 1.99; eg 1.10; eg 1.10.", "Ni's moment is 1.85 μB at any instant, as a root mean square along one axis, and 1.77 μB of that lasts rather than being screened. Its d states peak at about −2.3 and +1.3 eV from the middle of the gap. Peaks that lie over 1 eV away are rough, and may merge. A broad band may give none, though it holds many states. The gap is found from a self-energy that is continued from imaginary frequencies, so gaps that differ by under about 0.4 eV may differ only by noise."]}, "run_times": {"this_calculation": ["Quantum ESPRESSO, DFPT@PBEsol linear-response Hubbard U with its ground state (10 atoms, 1 perturbed atom, coarse k- and q-meshes): 3.9 min on 16 vCPUs (AMD EPYC)."]}}